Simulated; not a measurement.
{"formula": "FeF3", "space_group": "Pm-3m", "property": "magnetocrystalline anisotropy and orbital moments", "method": {"name": "r²SCAN with spin–orbit coupling, by second variation with a local stand-in for r²SCAN's exchange–correlation kernel in the spins' response", "program": "dft", "known_error": "We haven't tested its orbital moments against measurements."}, "notes": ["In the calculated order, spins are opposed in all of the Fe–Fe pairs at 3.85 Å and in none at 5.45 Å. The real crystal's pattern can be another.", "Spin–orbit coupling is added to the collinear state by second variation. In r²SCAN the spin moments within atomic spheres are Fe ±3.99 μB. This calculation leaves out the U, so its moments and gap differ from the ground state's. Without spin–orbit coupling, and on a rough k-mesh, the gap is about 3.2 eV.", "The crystal and its order are cubic, so to second order in the coupling no direction is favoured. The fourth-order constant that is left isn't calculated.", "Orbital moments are means over a site's atoms, within atomic spheres, in second variation, and positive where parallel to the atom's spin.", "The finest k-mesh has 125 points, with 73 empty bands and a smearing of 0.05 eV.", "The remaining notes are on the crystal's structure and ground state.", "In our tests on five chlorides and bromides, the gap in r²SCAN with a U was up to 1.5 eV too narrow. We have tested no fluoride, whose gap may be several eV too narrow.", "r²SCAN+U can choose the wrong magnetic order, or give one to a crystal that really has none."], "values": {"anisotropy_constant_MJ_per_m3": null, "orbital_moments_μB": {"spins along a": {"Fe": 0.009}}}, "structure": {"cell": {"a": 3.855}, "sites": [["Fe", "1a", 0, 0, 0], ["F", "3d", 0.5, 0, 0]], "relaxed_in": "r²SCAN+U (U = 2.5 eV on Fe)", "starting_structure": "a calculated one from the Materials Cloud three-dimensional crystals database, as copied in the data set Massive Atomic Diversity"}, "ground_state": {"method": "r²SCAN+U", "program": "dft", "energy_above_hull_meV_per_atom": 9, "magnetic_order": "antiferromagnetic"}, "notes_on_the_results": {"notes": ["The remaining notes are on the crystal's structure and ground state.", "The crystal lies 9 meV per atom above another structure of this formula, a measured one (COD 1000476) in space group R-3c."]}, "run_times": {"this_property": ["r²SCAN single point with force-theorem magnetic anisotropy (8 atoms, 5×5×5 k-mesh, spin-polarised): 13 s on 4 vCPUs (AMD EPYC)."]}}